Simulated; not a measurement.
{"formula": "ZrP2S6", "space_group": "P4_2/m", "property": "phonon spectrum", "method": {"name": "harmonic phonons by finite displacements in r²SCAN", "program": "The DFT code for the forces and phonopy 4.13 for the interpolation, with our own scripts for the force constants and sums", "known_error": "In our tests of r²SCAN on insulators without moments, the highest optical frequency at Γ, without any longitudinal shift, was typically 1.3% from the measured one (91 crystals) and the entropy at 298 K 1.2% (62), with nine in ten within about 6 and 4%, but one soft polar mode was 30% too low."}, "notes": ["The force constants are from frozen waves at 6 distinct wavevectors, on a superlattice that is at least 13 Å across.", "The LO–TO splitting is from Born charges and ε∞ found by perturbation theory with r²SCAN.", "The sums over the modes are given whether or not the crystal survives to each temperature, and leave out anharmonicity and thermal expansion.", "An instability between the calculated wavevectors could be missed, as could a weak one to a uniform strain.", "The Debye temperature is that of a Debye spectrum with the same mean frequency, and can lie far from the usual one, which rests on the sound waves.", "The dispersion's lines are in the reciprocal axes of the conventional cell, and run from Γ up to the wave that doubles the primitive cell. A point with * is interpolated, which is least sure for the lowest branches, and can make a real mode imaginary. At ζ = 0 the longitudinal modes have their shift for that direction.", "The remaining notes are on the crystal's structure and ground state.", "The gap in r²SCAN is typically 20 to 30% too narrow, by our tests."], "structure": {"cell": {"a": 6.8, "c": 9.548}, "sites": [["Zr", "2e", 0, 0, 0.25], ["P", "4j", 0.0554, 0.3431, 0], ["S", "4j", 0.1807, 0.8405, 0], ["S", "8k", 0.207, 0.3066, 0.1791]], "relaxed_in": "r²SCAN", "starting_structure": "a calculated one from the Materials Project"}, "values": {"has_imaginary_modes": false, "highest_frequency_cm-1": 633, "optical_frequencies_at_gamma_cm-1": [58, 58, 84, 84, 94, 107, 107, 117, 134, 136, 136, 142, 155, 156, 156, 162, 170, 170, 174, 178, 187, 189, 226, 237, 239, 253, 256, 256, 262, 262, 269, 269, 287, 287, 295, 295, 301, 383, 387, 463, 463, 547, 551, 588, 592, 592, 596, 602, 605, 605, 633], "frequencies_at_zone_boundary_cm-1": {"X": [32, 43, 56, 57, 62, 66, 91, 96, 100, 110, 115, 123, 130, 131, 150, 154, 156, 156, 157, 165, 169, 172, 185, 204, 209, 211, 232, 238, 250, 253, 256, 258, 263, 263, 270, 289, 293, 294, 310, 320, 385, 392, 462, 470, 549, 551, 588, 593, 596, 597, 602, 602, 614, 624], "R": [33, 43, 60, 65, 77, 78, 87, 95, 99, 110, 115, 130, 131, 138, 146, 153, 155, 156, 161, 167, 168, 174, 180, 202, 207, 218, 229, 236, 250, 257, 257, 257, 263, 265, 271, 276, 284, 304, 308, 314, 385, 393, 463, 466, 549, 551, 592, 592, 592, 593, 608, 612, 617, 619], "Z": [41, 41, 47, 47, 85, 85, 92, 92, 104, 104, 113, 113, 138, 138, 147, 147, 160, 160, 171, 171, 177, 177, 182, 182, 208, 208, 239, 239, 256, 256, 258, 258, 270, 270, 281, 281, 284, 284, 304, 304, 385, 385, 463, 463, 549, 549, 590, 590, 592, 592, 606, 606, 631, 631], "M": [50, 53, 65, 65, 72, 78, 78, 87, 98, 98, 127, 130, 131, 131, 143, 143, 153, 156, 156, 159, 163, 174, 206, 212, 212, 215, 232, 232, 246, 248, 250, 253, 258, 258, 271, 283, 292, 312, 318, 318, 393, 393, 460, 472, 551, 551, 590, 596, 596, 599, 605, 610, 610, 616], "A": [60, 60, 62, 62, 77, 77, 89, 89, 102, 102, 127, 127, 128, 128, 150, 150, 156, 156, 160, 160, 163, 163, 208, 208, 210, 210, 229, 229, 248, 248, 258, 258, 262, 262, 266, 266, 306, 306, 312, 312, 393, 393, 464, 464, 551, 551, 594, 594, 594, 594, 610, 610, 613, 613]}, "dispersion_cm-1": {"(ζ, 0, 0)": {"ζ = 0": [0, 0, 0, 58, 58, 84, 84, 94, 107, 107, 117, 134, 136, 138, 142, 155, 156, 156, 162, 170, 174, 175, 178, 187, 189, 226, 237, 239, 253, 256, 256, 262, 265, 269, 269, 287, 295, 295, 301, 321, 383, 387, 463, 472, 547, 551, 588, 592, 595, 596, 602, 605, 605, 633], "ζ = 1/4*": [18, 28, 43, 57, 62, 75, 91, 94, 102, 108, 115, 124, 134, 140, 142, 149, 156, 156, 166, 168, 170, 173, 184, 195, 197, 227, 228, 238, 252, 256, 257, 258, 263, 266, 269, 288, 294, 295, 305, 320, 384, 389, 463, 471, 548, 551, 588, 592, 596, 597, 601, 604, 609, 629], "ζ = 1/2": [32, 43, 56, 57, 62, 66, 91, 96, 100, 110, 115, 123, 130, 131, 150, 154, 156, 156, 157, 165, 169, 172, 185, 204, 209, 211, 232, 238, 250, 253, 256, 258, 263, 263, 270, 289, 293, 294, 310, 320, 385, 392, 462, 470, 549, 551, 588, 593, 596, 597, 602, 602, 614, 624]}, "(ζ, ζ, 0)": {"ζ = 0": [0, 0, 0, 58, 58, 84, 84, 94, 107, 107, 117, 134, 136, 138, 142, 155, 156, 156, 162, 170, 174, 175, 178, 187, 189, 226, 237, 239, 253, 256, 256, 262, 265, 269, 269, 287, 295, 295, 301, 321, 383, 387, 463, 472, 547, 551, 588, 592, 595, 596, 602, 605, 605, 633], "ζ = 1/4*": [36, 41, 51, 62, 63, 77, 87, 93, 100, 107, 114, 123, 131, 137, 145, 147, 151, 158, 166, 166, 167, 172, 194, 196, 208, 226, 228, 229, 251, 256, 257, 258, 259, 263, 270, 283, 293, 306, 310, 317, 387, 390, 462, 471, 549, 551, 589, 594, 595, 598, 602, 607, 608, 626], "ζ = 1/2": [50, 53, 65, 65, 72, 78, 78, 87, 98, 98, 127, 130, 131, 131, 143, 143, 153, 156, 156, 159, 163, 174, 206, 212, 212, 215, 232, 232, 246, 248, 250, 253, 258, 258, 271, 283, 292, 312, 318, 318, 393, 393, 460, 472, 551, 551, 590, 596, 596, 599, 605, 610, 610, 616]}, "(0, 0, ζ)": {"ζ = 0": [0, 0, 0, 58, 58, 84, 84, 94, 107, 107, 118, 134, 136, 136, 142, 156, 156, 162, 170, 170, 174, 174, 178, 187, 189, 226, 237, 239, 256, 256, 262, 262, 269, 269, 280, 287, 287, 295, 295, 301, 383, 387, 463, 463, 547, 551, 588, 592, 592, 596, 605, 605, 629, 633], "ζ = 1/4*": [21, 21, 52, 58, 58, 82, 82, 97, 106, 106, 116, 128, 137, 137, 143, 155, 158, 158, 171, 171, 175, 176, 179, 187, 193, 221, 238, 239, 256, 256, 260, 260, 269, 269, 280, 286, 286, 287, 301, 303, 383, 387, 463, 463, 547, 550, 589, 591, 591, 595, 605, 605, 630, 632], "ζ = 1/2": [41, 41, 47, 47, 85, 85, 92, 92, 104, 104, 113, 113, 138, 138, 147, 147, 160, 160, 171, 171, 177, 177, 182, 182, 208, 208, 239, 239, 256, 256, 258, 258, 270, 270, 281, 281, 284, 284, 304, 304, 385, 385, 463, 463, 549, 549, 590, 590, 592, 592, 606, 606, 631, 631]}}, "density_of_states": {"bin_width_cm-1": 40, "percent_of_modes": [2, 9, 10, 13, 10, 8, 14, 8, 0, 4, 0, 4, 0, 4, 7, 7]}, "mean_frequency_cm-1": 273, "mean_frequency_by_element_cm-1": {"Zr": 156, "P": 411, "S": 246}, "debye_temperature_of_the_mean_frequency_K": 524, "widest_gap_cm-1": 75, "branch_groups": [{"branches": 28, "range_cm-1": [0, 239], "kinetic_energy_percent": {"S": 71, "Zr": 17, "P": 11}}, {"branches": 12, "range_cm-1": [246, 321], "kinetic_energy_percent": {"S": 76, "P": 15}}, {"branches": 2, "range_cm-1": [383, 393], "kinetic_energy_percent": {"S": 75, "P": 25}}, {"branches": 2, "range_cm-1": [460, 472], "kinetic_energy_percent": {"S": 81, "P": 19}}, {"branches": 2, "range_cm-1": [547, 551], "kinetic_energy_percent": {"P": 68, "S": 32}}, {"branches": 8, "range_cm-1": [588, 633], "kinetic_energy_percent": {"P": 60, "S": 39}}], "zero_point_energy_meV_per_atom": 50.8, "vibrational_free_energy_meV_per_atom": {"50 K": 50, "100 K": 47, "200 K": 33, "298 K": 10, "600 K": -99, "1000 K": -302}, "vibrational_entropy_J_per_K_mol_atoms": {"50 K": 2.8, "100 K": 8.4, "200 K": 18.6, "298 K": 26.4, "600 K": 42.1, "1000 K": 54.5}, "isochoric_heat_capacity_J_per_K_mol_atoms": {"50 K": 5.1, "100 K": 11.3, "200 K": 18.0, "298 K": 21.0, "600 K": 23.8, "1000 K": 24.5}, "isochoric_specific_heat_at_298_K_J_per_g_K": 0.546, "mean_on_site_force_constant_N_per_m": {"Zr": 171, "P": 383, "S": 161}, "rms_displacement_along_one_axis_at_298_K_Å": {"Zr": 0.106, "P": 0.106, "S": 0.128}, "rms_displacement_along_one_axis_at_0_K_Å": {"Zr": 0.041, "P": 0.048, "S": 0.058}, "rms_displacement_by_axis_at_298_K_Å": {"Zr": {"c": 0.088, "perpendicular to c": 0.113}, "P": {"c": 0.091, "perpendicular to c": 0.113}, "S": {"c": 0.117, "perpendicular to c": 0.134}}}, "ground_state": {"method": "r²SCAN", "program": "dft", "energy_above_hull_meV_per_atom": 0, "magnetic_order": "none"}, "notes_on_the_results": {"notes": ["The optical frequencies at Γ are without the shift of the longitudinal modes, which takes none above the highest.", "The zone's boundary is listed only where a wave doubles the cell. The softest mode there has 53% of its kinetic energy on S, 33% on Zr and 14% on P, and moves the atoms mostly perpendicular to c. S moves furthest."]}, "run_times": {"this_property": ["r²SCAN single point (18 atoms, 64 k-points): 20 s on 4 vCPUs (AMD EPYC).", "r²SCAN single point, 69 runs: from 10 s (18 atoms, 64 k-points) to 41 s (36 atoms, 32 k-points) on 16 vCPUs (AMD EPYC), summing to 29 min.", "r²SCAN DFPT permittivity and Born charges with their ground state (18 atoms, 36 k-points, further k-points of its own for the field's response): 35 s on 16 vCPUs (AMD EPYC).", "phonopy, phonon spectrum and thermal properties from given force constants (18 atoms): 3 s on 4 vCPUs (AMD EPYC).", "phonopy, phonon density of states from given force constants (18 atoms): 2 s on 4 vCPUs (AMD EPYC).", "phonopy, phonon dispersion from given force constants (18 atoms): 2 s on 4 vCPUs (AMD EPYC).", "Together these used 7.9 vCPU-hours."]}}